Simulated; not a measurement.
{"material": "amorphous Fe₉₀Ta₁₀", "nominal_atomic_percent": {"Fe": 90.0, "Ta": 10.0}, "how_its_cells_were_made": "The learned potential PET-OMat-S 1.0 cooled 4 melts of about 100 atoms (starting temperature 1800 to 2000 K) at 14 to 130 K/ps, with its pressure corrected to DFT's, to 45% of their starting temperature, and then to 300 K in a few ps. VASP, in r²SCAN at one k-point, with collinear spin from a ferromagnetic start, then relaxed each glass's atoms and volume at 0 K. So fast a quench leaves more disorder than a real glass has, and the composition may really crystallise or unmix.", "cell": "Number 1 of 3. One cell's values scatter about the glass's.", "atoms_in_the_cell": {"Fe": 90, "Ta": 10}, "structure": {"method": "A learned potential's quench, relaxed in r²SCAN by VASP.", "cubic_cell_side_angstrom": 10.81, "positions_angstrom": {"Fe": [[7.74, 9.29, 3.52], [7.87, 3.99, 0.3], [5.72, 2.66, 7.56], [9.02, 0.71, 9.65], [3.4, 3.72, 1.39], [8.07, 7.96, 1.54], [9.99, 4.3, 1.99], [5.8, 4.74, 1.42], [0.1, 6.82, 2.08], [2.42, 3.44, 9.89], [9.1, 9.09, 5.51], [10.12, 9.11, 2.76], [8.69, 9.53, 8.26], [9.42, 0.4, 3.77], [4.48, 9.79, 8.66], [9.72, 5.86, 0.05], [2.6, 8.23, 8.15], [10.1, 3.18, 10.38], [4.68, 6.85, 4.9], [5.94, 9.75, 1.84], [2.6, 6.77, 1.4], [7.19, 0.82, 3.03], [5.53, 7.19, 0.92], [7.98, 5.61, 2.07], [2.34, 8.31, 5.6], [4.76, 3.38, 3.61], [10.81, 0.45, 0.46], [5.38, 9.42, 4.38], [4.05, 5.43, 10.65], [1.14, 1.76, 6.31], [7.31, 10.75, 5.38], [5.04, 1.75, 1.81], [0.96, 6.13, 6.67], [8.79, 7.02, 3.82], [9.12, 6.2, 6.23], [8.71, 4.93, 8.71], [3.7, 2.17, 5.93], [2.39, 10.2, 9.76], [10.72, 5.34, 4.22], [6.36, 4.87, 9.16], [6.07, 5.9, 6.92], [4.81, 0.13, 10.76], [7.48, 6.55, 10.46], [5.05, 0.97, 4.04], [8.82, 3.79, 4.27], [0.26, 4.86, 8.78], [0.96, 1.48, 9.01], [6.28, 7.34, 3.12], [7.09, 1.28, 0.49], [7.81, 3.82, 6.73], [2.79, 2.05, 3.21], [1.29, 9.26, 1.0], [10.25, 0.28, 7.23], [3.58, 1.47, 8.52], [7.56, 7.28, 8.04], [0.43, 10.26, 5.04], [1.7, 8.79, 3.25], [9.65, 8.75, 10.8], [6.22, 0.64, 8.96], [3.54, 10.42, 2.22], [1.66, 4.63, 2.69], [9.24, 1.98, 1.75], [3.82, 8.66, 0.17], [7.16, 3.12, 2.57], [1.03, 0.35, 2.65], [9.84, 2.6, 7.99], [0.91, 2.72, 1.36], [1.17, 5.01, 0.37], [6.61, 2.4, 5.19], [7.65, 2.71, 9.16], [10.51, 4.01, 6.22], [2.49, 5.82, 8.9], [1.96, 3.62, 7.54], [0.1, 7.68, 4.72], [9.29, 1.83, 5.66], [8.56, 10.42, 1.35], [4.85, 4.26, 5.87], [2.19, 10.53, 7.26], [2.17, 6.54, 4.04], [7.77, 1.14, 7.32], [4.17, 5.62, 2.9], [7.03, 7.76, 5.51], [4.46, 8.63, 6.52], [4.19, 4.34, 8.25], [3.96, 8.16, 2.84], [6.53, 9.37, 7.36], [5.13, 0.38, 6.58], [3.4, 6.23, 6.74], [9.74, 7.22, 8.84], [0.19, 9.86, 9.23]], "Ta": [[1.1, 7.42, 10.09], [6.93, 9.26, 10.2], [0.25, 2.55, 3.89], [4.96, 7.18, 8.92], [2.68, 1.29, 0.52], [2.9, 10.69, 4.74], [2.38, 4.25, 5.1], [6.75, 5.16, 4.41], [5.12, 2.84, 10.28], [0.22, 8.55, 7.12]]}}, "density": {"method": "The volume that VASP's r²SCAN gave after the learned potential's quench.", "known_error": "Against 31 measured amorphous metals it was 3% high on average, and its root-mean-square error in a change was 9%.", "g_per_cm3": 8.99}}